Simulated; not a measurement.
{"formula": "Sr8AuP5", "space_group": "I-4", "property": "Mössbauer parameters", "of": {"nucleus": "197Au"}, "method": {"name": "r²SCAN+rVV10", "program": "dft", "known_error": "Those of linear gold(I) were 11 to 38% too small, and those of square-planar gold(III) up to 1.9 mm/s off, most of all where the measured one is near zero."}, "notes": ["Spin–orbit coupling is left out, which can move the gradients at and beside Au. In our tests it moved some heavy elements' by next to nothing, and Bi's in Bi₂Se₃ by over half.", "The line was fitted to shifts from −1.47 to +2.45 mm/s, so one outside that range may be further off.", "The remaining notes are on the crystal's structure and ground state.", "The gap in r²SCAN+rVV10 is typically 20 to 30% too narrow, by our tests.", "With spin–orbit coupling a gap in r²SCAN+rVV10 is usually too narrow, so it needn't be nearer the real one than the gap without."], "values": {"sites": {"Au": {"isomer_shift_mm_per_s": null, "quadrupole_splitting_mm_per_s": -0.18, "Vzz_1e21_V_per_m2": -1.71, "asymmetry": 0, "Vzz_axis": "along c"}}}, "structure": {"cell": {"a": 9.293, "c": 9.204}, "sites": [["Sr", "8g", 0.069, 0.1896, 0.3162], ["Sr", "8g", 0.0746, 0.3327, 0.9431], ["Au", "2a", 0, 0, 0], ["P", "2c", 0, 0.5, 0.25], ["P", "8g", 0.1333, 0.2525, 0.6293]], "relaxed_in": "r²SCAN+rVV10", "starting_structure": "a calculated one from the Alexandria database"}, "ground_state": {"method": "r²SCAN+rVV10", "program": "dft", "energy_above_hull_meV_per_atom": 0, "magnetic_order": "none"}, "notes_on_the_results": {"notes": ["The parameters are for atoms at rest. Velocities are for the γ ray of 77.3 keV. The splitting has the sign of eQVzz, for the ground level's tabulated quadrupole moment Q of +547 mb (Stone, IAEA, INDC(NDS)-0833, 2021).", "At Au the isomer shift comes out as +8.80 mm/s.", "By Löwdin's projections in the DFT code, Au's d orbitals hold 9.77 electrons, and dxy + dx²−y² − (dxz + dyz)/2 − dz² is −0.01, with z along the axis of Vzz. These counts move charge from anions to cations, so they compare only between sites with like neighbours, and to about 0.03 electron. A positive imbalance makes Vzz more positive, but uneven p orbitals, which aren't counted, often outweigh it.", "The isomer shift is against a source in Pt, from the density at the nucleus by a straight line that is fitted to the measured shifts of 12 sites. It misses those by nearly a fifth of their range, so the shift isn't given as a value."]}, "run_times": {"this_property": ["r²SCAN+rVV10 single point with electric field gradients (14 atoms, 96 k-points): 48 s on 4 vCPUs (Intel Xeon).", "r²SCAN+rVV10 single point (14 atoms, 96 k-points): 35 s on 4 vCPUs (AMD EPYC).", "Together these used 5.5 vCPU-minutes."]}}